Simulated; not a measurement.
{"formula": "Rb3FeO3", "space_group": "C2/m", "property": "electronic permittivity and Born charges", "method": {"name": "HSE06 perturbation theory, with the ions held, on the structure from r²SCAN+U (U = 2.5 eV on Fe), in its magnetic order", "program": "dft", "known_error": "In our tests of HSE06 on 15 magnetic insulators, beside four in which it gave no value or didn't finish, the electronic permittivity was typically 6% from the measured one, and no crystal's mean error was much over 10%, except in two compounds of Eu, whose values were 20 and 51% too high."}, "notes": ["The indices and the reflectance, at normal incidence, hold well below the gap and above the vibrations, and the polarisability is by Clausius and Mossotti's relation. A single permittivity is a mean over directions, and the single index and the reflectance follow from the mean electronic permittivity. The principal indices are listed lowest first, and the birefringence is their spread.", "Tensors have x along a and y in the plane of a and b, and a Born tensor is that of the atom at its site's listed position, with a row for each direction of the field. An element's sites are numbered in the structure's order.", "The structure's stability wasn't tested in HSE06.", "The remaining notes are on the crystal's structure and ground state.", "In our tests on oxides, the gap in r²SCAN with a U missed measured ones by 0.5 eV on average, and was about as often too wide as too narrow.", "r²SCAN+U can choose the wrong magnetic order, or give one to a crystal that really has none."], "values": {"electronic_permittivity": 2.99, "refractive_index": 1.73, "principal_refractive_indices": [1.661, 1.734, 1.792], "birefringence": 0.131, "reflectance_below_the_gap": 0.071, "electronic_polarisability_Å3_per_formula_unit": 13.5, "electronic_permittivity_tensor": [[2.98, 0, 0.23], [0, 3.01, 0], [0.23, 0, 2.99]], "born_charges_e": [{"site": "Rb1", "mean": 1.26, "tensor": [[1.12, 0, 0], [0, 1.32, 0], [-0.06, 0, 1.34]]}, {"site": "Rb2", "mean": 1.18, "tensor": [[1.24, 0, -0.07], [0, 1.26, 0], [0, 0, 1.04]]}, {"site": "Rb3", "mean": 1.23, "tensor": [[1.46, 0, -0.01], [0, 0.96, 0], [-0.02, 0, 1.28]]}, {"site": "Fe", "mean": 2.24, "tensor": [[2.09, 0, 0.84], [0, 2.38, 0], [0.83, 0, 2.25]]}, {"site": "O1", "mean": -1.89, "tensor": [[-2.23, 0, -0.01], [0, -1.18, 0], [-0.05, 0, -2.25]]}, {"site": "O2", "mean": -2.01, "tensor": [[-1.84, -0.51, -0.38], [-0.4, -2.38, -0.39], [-0.35, -0.49, -1.82]]}]}, "structure": {"cell": {"a": 7.442, "b": 11.499, "c": 6.794, "beta": 103.62}, "sites": [["Rb", "4g", 0, 0.1899, 0], ["Rb", "4h", 0, 0.2632, 0.5], ["Rb", "4i", 0.3725, 0, 0.1524], ["Fe", "4i", 0.1643, 0, 0.6449], ["O", "4i", 0.0965, 0, 0.3481], ["O", "8j", 0.2144, 0.3672, 0.2351]], "relaxed_in": "r²SCAN+U (U = 2.5 eV on Fe)", "starting_structure": "a calculated one from the Materials Project"}, "ground_state": {"method": "r²SCAN+U", "program": "dft", "energy_above_hull_meV_per_atom": 0, "magnetic_order": "antiferromagnetic"}, "run_times": {"this_property": ["HSE06 single point (14 atoms, 16 k-points, spin-polarised): 32 s on 16 vCPUs (AMD EPYC).", "HSE06 DFPT permittivity and Born charges with their ground state (14 atoms, 16 k-points, further k-points of its own for the field's response, spin-polarised): 2.6 min on 32 vCPUs (AMD EPYC).", "Together these used 91 vCPU-minutes."]}}